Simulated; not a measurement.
{"formula": "PbMgCo2F8", "space_group": "P2/m", "property": "effective masses", "method": {"name": "r²SCAN+U without spin–orbit coupling or phonons, as the bare bands' conductivity masses, averaged over each edge's carriers at 300 K", "program": "The DFT code and BoltzTraP2 26.3.1"}, "notes": ["A carrier's mass is the harmonic mean over directions.", "The distance to the next band is the least at one k-point, among the states within 0.1 eV of the edge.", "The moments are held in their order, which a real crystal may have lost at 300 K. Another order, even of nearly the same energy, can halve or double a heavy mass.", "Values are capped at 50 mₑ. A heavier mass is only rough, and the interpolation's noise can make it far too light.", "These masses can depend strongly on the U, and with the same U two codes differed by a quarter in one of our tests. Real carriers in such a crystal may hop as small polarons, which are left out.", "The remaining notes are on the crystal's structure and ground state.", "In our tests on five chlorides and bromides, the gap in r²SCAN with a U was up to 1.5 eV too narrow. We have tested no fluoride, whose gap may be several eV too narrow.", "r²SCAN+U can choose the wrong magnetic order, or give one to a crystal that really has none."], "caution": "Some of these results are doubtful; see the notes after them.", "values": {"electron_mass_mₑ": "over 50", "electron_masses_by_direction_mₑ": {"along c": "over 50", "along b": "over 50", "normal to the bc plane": "over 50"}, "electron_density_of_states_mass_mₑ": 43, "effective_density_of_conduction_states_at_300_K_per_cm3": 7.1e+21, "distance_to_the_next_conduction_band_of_its_spin_eV": 0.0, "hole_mass_mₑ": 2.4, "hole_masses_by_direction_mₑ": {"at 13° from a": 1.9, "at 13° from the normal to the ab plane": 2.1, "along b": 3.9}, "hole_density_of_states_mass_mₑ": 2.2, "effective_density_of_valence_states_at_300_K_per_cm3": 8.1e+19, "distance_to_the_next_valence_band_of_its_spin_eV": 0.2}, "structure": {"cell": {"a": 4.847, "b": 6.716, "c": 4.893, "beta": 91.84}, "sites": [["Pb", "1a", 0, 0, 0], ["Mg", "1b", 0, 0.5, 0], ["Co", "2l", 0.5, 0.2667, 0.5], ["F", "2m", 0.374, 0, 0.7009], ["F", "2n", 0.3137, 0.5, 0.7143], ["F", "4o", 0.1882, 0.2918, 0.2234]], "relaxed_in": "r²SCAN+U (U = 2.3 eV on Co)", "starting_structure": "a calculated one from the Alexandria database"}, "ground_state": {"method": "r²SCAN+U", "program": "dft", "energy_above_hull_meV_per_atom": 80, "magnetic_order": "antiferromagnetic"}, "notes_on_the_results": {"notes": ["Electrons: 200 mₑ along c, 890 along b and 1700 normal to the bc plane, with a harmonic mean of 450. Their density-of-states mass, with all bands and valleys, is 43.3 mₑ. At the edge's own wavevector, the next band of its spin lies 0.05 eV higher. Among the states within 0.1 eV of the edge, that vertical distance falls to zero.", "The magnetic cell is twice as large as the crystal's primitive cell. That folds the bands, so the next band can be the same one, brought from another wavevector."], "on_the_method": {"known_error": "We have no test on magnets or on bands as narrow as its electrons', whose masses depend strongly on the functional and the U, and whose real carriers often hop as small polarons."}}, "run_times": {"this_property": ["r²SCAN+U single point with band energies, 4 runs (24 atoms, 120 k-points, spin-polarised): from 49 s (bands at 63 k-points) to 2.2 min (bands at 320 k-points) on 16 vCPUs (Intel Xeon), summing to 5.9 min.", "BoltzTraP2, band interpolation and Boltzmann transport (24 atoms, 14 bands, 304 irreducible k-points): 7 s on 4 vCPUs (Intel Xeon).", "Together these used 95 vCPU-minutes."]}}